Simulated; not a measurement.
{"formula": "C4H3KN2O2S", "space_group": "P2/c", "property": "band gap", "method": {"name": "HSE06, without phonons or spin–orbit coupling, but for the values that name the coupling", "program": "dft"}, "structure": {"cell": {"a": 11.184, "b": 3.77, "c": 14.458, "beta": 97.35}, "sites": [["K", "2e", 0, 0.0691, 0.25], ["K", "2f", 0.5, 0.6206, 0.25], ["C", "4g", 0.1452, 0.4379, 0.4237], ["C", "4g", 0.247, 0.3962, 0.3778], ["C", "4g", 0.2504, 0.1456, 0.5599], ["C", "4g", 0.3505, 0.2278, 0.4216], ["O", "4g", 0.0473, 0.4202, 0.889], ["O", "4g", 0.4462, 0.1712, 0.3863], ["N", "4g", 0.1521, 0.3049, 0.5143], ["N", "4g", 0.3468, 0.1139, 0.513], ["H", "4g", 0.0783, 0.3427, 0.5496], ["H", "4g", 0.2457, 0.5027, 0.3082], ["H", "4g", 0.4232, -0.0058, 0.5475], ["S", "4g", 0.2541, -0.0117, 0.6693]], "relaxed_in": "r²SCAN+rVV10", "starting_structure": "a measured one from the Crystallography Open Database"}, "values": {"band_gap_eV": 4.13, "gap_type": "direct", "valence_top_at": "Γ", "conduction_bottom_at": "Γ", "least_direct_gap_eV": 4.13, "band_gap_with_spin_orbit_eV": 4.13}, "ground_state": {"method": "r²SCAN+rVV10", "program": "dft", "energy_above_hull_meV_per_atom": 85, "band_gap_eV": 3.39, "magnetic_order": "none"}, "notes_on_the_results": {"notes": ["Spin–orbit coupling doesn't change the gap in r²SCAN on this structure, and so is taken not to change HSE06's."], "on_the_method": {"known_error": "In our tests on crystals other than halides to which it gave 4 to 6 eV, HSE06 missed 14 measured band gaps by 0.4 eV on average, nearly always too narrow, and 28 edges of absorption by as much, either way."}}, "run_times": {"this_property": ["HSE06 single point with band energies (52 atoms, 15 k-points, bands at 7 k-points): 51 s on 16 vCPUs (AMD EPYC).", "r²SCAN single point, 2 runs (52 atoms): 10 s (18 k-points) and 15 s (72 k-points) on 16 vCPUs (AMD EPYC).", "r²SCAN single point with band energies, 2 runs (52 atoms, 18 k-points): 12 s (bands at 5 k-points) and 19 s (bands at 48 k-points) on 16 vCPUs (AMD EPYC).", "r²SCAN+SOC single point with band energies (52 atoms, 18 k-points, with a search for the band edges over many further k-points): 29 s on 16 vCPUs (AMD EPYC).", "Together these used 36 vCPU-minutes.", "Of these, the runs added for a study of the band edges with spin–orbit coupling (methods run: r²SCAN, r²SCAN+SOC) used 23 vCPU-minutes.", "A calculation may also rest on runs that weren't added for it."]}}